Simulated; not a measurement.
{"formula": "Fr2EuH4", "space_group": "I4/mmm", "property": "band gap", "method": {"name": "HSE06, without phonons or spin–orbit coupling", "program": "our DFT code", "known_error": "In our tests on three rock-salt chalcogenides of divalent europium, HSE06's gap was 1 to 1.5 eV narrower than the measured one, and we have no test on its other compounds."}, "notes": ["Whether the gap is direct is judged in the zone of the magnetic cell, which is twice as large as the crystal's primitive cell and folds its bands.", "With divalent europium this gap depends on the code: VASP's is usually about 0.3 eV narrower than our DFT code's.", "HSE06 with spin–orbit coupling isn't set up here for magnets.", "Spin–orbit coupling, which is left out, may change this gap.", "The remaining notes are on the crystal's structure and ground state.", "Nearly all the compounds of Fr from which the hull is built are copies of like elements' compounds, so a missing competing phase is likelier than usual.", "r²SCAN can make the volume of a compound of divalent Eu 5% too small.", "r²SCAN puts europium's filled 4f states too high, so the real gap may be much wider than r²SCAN's.", "The ground state's two gaps alone don't show whether spin–orbit coupling has inverted the bands.", "r²SCAN+rVV10 can choose the wrong magnetic order, or give one to a crystal that really has none."], "values": {"band_gap_eV": 1.84, "gap_type": "direct", "least_direct_gap_eV": 1.84, "band_gap_with_spin_orbit_eV": null}, "structure": {"cell": {"a": 4.732, "c": 15.841}, "sites": [["Fr", "4e", 0, 0, 0.35], ["Eu", "2a", 0, 0, 0], ["H", "4c", 0, 0.5, 0], ["H", "4e", 0, 0, 0.1519]], "relaxed_in": "r²SCAN+rVV10", "starting_structure": "a guess, made by putting other elements into another crystal's structure, with its cell estimated from like compounds, by learned potentials and a fit to DFT's volumes"}, "ground_state": {"method": "r²SCAN+rVV10", "program": "our DFT code", "energy_above_hull_meV_per_atom": 46, "band_gap_eV": 0.19, "band_gap_with_spin_orbit_eV": 0.07, "magnetic_order": "antiferromagnetic"}, "run_times": {"this_property": ["Our DFT code, HSE06 single point with band energies (14 atoms, 3×3×3 k-mesh, bands at 7 k-points, spin-polarised): 27 s on 32 vCPUs (Intel Xeon)."]}}